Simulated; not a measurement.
{"formula": "Si", "space_group": "C2/m", "property": "relaxed structure and formation energy", "method": {"name": "r²SCAN", "program": "dft", "known_error": "On elements in our tests, it missed measured volumes by 1.5% on average. Its competing phases and elements may have used any of our builds. Put on one zero, their energies agreed within 0.13 meV per atom in nine of ten, but about one magnetic run in fifty ended in another state."}, "notes": ["A learned potential took the relaxation's first steps, and DFT finished it. No distortion of lower symmetry was looked for, except any that an order of spins or orbitals brings, so the crystal may be unstable against one.", "The hull is built from a list of measured and predicted phases of these elements, in the same method. Most of those were relaxed by a learned potential and then loosely by DFT, which in a few left the potential's cell as it was.", "A label such as Si1 counts that element's sites, in the structure's order.", "The formation energy is relative to diamond Si."], "structure": {"cell": {"a": 10.725, "b": 3.84, "c": 6.544, "beta": 106.13}, "sites": [["Si", "4i", 0.0174, 0, 0.1843], ["Si", "4i", 0.2381, 0, 0.3899], ["Si", "4i", 0.4395, 0, 0.3165]], "relaxed_in": "r²SCAN", "before_relaxation": {"source": "a calculated one from the Open Quantum Materials Database", "space_group": "C2/m", "cell": {"a": 10.741, "b": 3.857, "c": 6.573, "beta": 106.04}, "sites": [["Si", "4i", 0.0172, 0, 0.1842], ["Si", "4i", 0.238, 0, 0.3901], ["Si", "4i", 0.4399, 0, 0.3171]]}}, "values": {"formation_energy_eV_per_atom": 0.099, "energy_above_hull_meV_per_atom": 99, "cohesive_energy_eV_per_atom": 4.57, "band_gap_eV": 0.82, "gap_is_direct": false, "least_direct_gap_eV": 0.85, "density_g_per_cm3": 2.16, "volume_Å3_per_atom": 21.57, "magnetic_order": "none", "dimensions_of_bonding": 3, "is_polar": false, "nearest_neighbours_Å": {"Si–Si": 2.34}, "neighbours": {"Si1": "4 Si (1 at 2.34, 2 at 2.35 and 1 at 2.38 Å) [tetrahedron, angles 101 to 116°]", "Si2": "4 Si (1 at 2.34, 2 at 2.37 and 1 at 2.38 Å)", "Si3": "4 Si (1 at 2.34, 2 at 2.35 and 1 at 2.39 Å)"}}, "measured": ["Measured on Si (diamond, Fd-3m): band gap 1.11 eV (298 K).", "Measured on Si (diamond, Fd-3m): band gap 1.12 eV (300 K).", "Measured on Si (phase not stated): band gap 1.1 eV (indirect, bulk).", "Measured on Si (Fd-3m): cohesive energy 450 kJ/mol (enthalpy of sublimation).", "Measured on Si (Fd-3m): cohesive energy 4.55 eV per atom (standard atomisation enthalpy).", "Measured on Si (Fd-3m): cohesive energy 4.63 eV per atom (experimental).", "Measured on Si (phase not stated): density 2.33 g/cm³ (77 K).", "Measured on Si (phase not stated): density 2.33 g/cm³ (p+ diffused layer).", "Measured on Si (cubic, Fd-3m): density 2.33 g/cm³ (298 K).", "Measured on Si (phase not stated): smallest direct gap 3.4 eV (4.2 K, at the Γ point).", "Measured on Si (Fd-3m): smallest direct gap 3.37 eV (298 K).", "Measured on Si (phase not stated): smallest direct gap 3.4 eV (4 K).", "Measured on Si (Fd-3m): volume 20.02 Å³/atom (298 K, diffraction).", "Measured on Si (Fd-3m): volume 20.02 Å³/atom (300 K, diffraction)."], "notes_on_the_results": {"notes": ["Another structure of this formula, a measured one (COD 4104917) in space group Fd-3m, lies 99 meV per atom below the crystal. That structure has a formation energy of 0.000 eV per atom and 20.2 Å³ per atom, and is listed with 2 atoms in its primitive cell. On its own mesh of k-points, that structure's gap is 0.8 eV in r²SCAN (a full calculation, which looks between those k-points, may find it up to 1 eV narrower, or closed).", "No moments survive from a start with parallel spins.", "The band gap is indirect, from the zone-boundary point k = (1, 0, −0.5) to a point near k = (0.74, 0, 0.07). The least direct gap lies at the zone-boundary point k = (1, 0, −0.5). Here k is in the reciprocal axes of the conventional cell.", "At its size, the gap in r²SCAN is typically 20 to 40% too narrow, by our tests, and can be under half the real one."]}, "run_times": {"relaxation_and_ground_state": ["The learned potential PET-MAD, first guess at the structure, which DFT may not use (6 atoms): 12 s on 4 vCPUs (AMD EPYC).", "r²SCAN single point, 2 runs (6 atoms): 9 s (72 k-points, spin-polarised) and 9 s (288 k-points) on 4 vCPUs (Intel Xeon).", "r²SCAN relaxation (6 atoms, 144 k-points, 6 steps): 14 s on 4 vCPUs (Intel Xeon).", "r²SCAN single point with band energies (6 atoms, 192 k-points, bands at 283 k-points): 7 s on 16 vCPUs (Intel Xeon).", "r²SCAN single point with band energies, 2 runs (6 atoms, 192 k-points): 5 s (bands at 10 k-points) and 11 s (bands at 36 k-points) on 4 vCPUs (Intel Xeon).", "Together these used 5.9 vCPU-minutes."]}}